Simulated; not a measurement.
{"formula": "RbEuS2", "space_group": "R-3m", "property": "relaxed structure and formation energy", "method": {"name": "r²SCAN+rVV10", "program": "dft", "known_error": "On compounds with a large volume per atom in our tests, it missed measured formation enthalpies by 0.06 eV per atom and volumes by 1.7% on average. Its competing phases and elements may have used one too. Put on one zero, their energies agreed within 0.13 meV per atom in nine of ten, but about one magnetic run in fifty ended in another state."}, "notes": ["A learned potential took the relaxation's first steps, and DFT finished it. No distortion of lower symmetry was looked for, except any that an order of spins or orbitals brings, so the crystal may be unstable against one.", "The hull is built from a list of measured and predicted phases of these elements, in the same method. Most of those were relaxed by a learned potential and then loosely by DFT, which in a few left the potential's cell as it was.", "The states at the Fermi level are averaged over about 0.1 eV.", "Our list of phases has no other structure of this formula, so none was compared.", "r²SCAN can make the volume of a compound of divalent Eu 5% too small. It also binds trivalent Eu too weakly, by about 0.6 eV for each Eu atom beyond its usual error, in our test against measurement."], "caution": "Some of these results are doubtful; see the notes after them.", "values": {"formation_energy_eV_per_atom": -1.857, "energy_above_hull_meV_per_atom": 28, "cohesive_energy_eV_per_atom": 4.2, "band_gap_eV": 0.0, "states_at_fermi_level_per_eV_per_atom": 0.66, "unenhanced_sommerfeld_coefficient_mJ_per_K2_per_mol_of_atoms": 1.55, "density_g_per_cm3": 4.39, "volume_Å3_per_atom": 28.5, "magnetic_order": "ferromagnetic", "kind_of_order_is_decided_in_this_method": false, "net_moment_μB_per_formula_unit": 6.0, "dimensions_of_bonding": 3, "is_polar": false, "nearest_neighbours_Å": {"Eu–S": 2.82, "Rb–S": 3.33}, "neighbours": {"Rb": "6 S at 3.33 Å [RbS₆ octahedron, angles 78 to 102°]", "Eu": "6 S at 2.82 Å [EuS₆ octahedron, angles 84 to 96°]", "S": "3 Eu at 2.82 Å and 3 Rb at 3.33 Å"}, "lowest_mixture_of_other_formulas": [{"formula": "RbEu2S3", "space_group": "P6_3/mmc", "share_of_atoms": 0.75, "formation_energy_eV_per_atom": -2.146, "structure_is_by_analogy": true}, {"formula": "Rb2S2", "space_group": "P-62m", "share_of_atoms": 0.25, "formation_energy_eV_per_atom": -1.103, "structure_is_from": "the Materials Project"}], "energy_above_that_mixture_meV_per_atom": 28}, "measured": ["Measured at 293 K: a = 4.126 Å and c = 22.890 Å (European Journal of Solid State and Inorganic Chemistry 33, 213, 1996; COD 4030795). The relaxed volume is 1.3% larger. In the measured cell, the relaxed fractional coordinates put every atom within 0.01 Å of its measured place.", "Measured: volume 28.12 Å³/atom (293 K, diffraction)."], "structure": {"cell": {"a": 4.186, "c": 22.537}, "sites": [["Rb", "3a", 0, 0, 0], ["Eu", "3b", 0, 0, 0.5], ["S", "6c", 0, 0, 0.2315]], "relaxed_in": "r²SCAN+rVV10", "before_relaxation": {"source": "a measured one from the Crystallography Open Database", "space_group": "R-3m", "cell": {"a": 4.126, "c": 22.89}, "sites": [["Rb", "3a", 0, 0, 0], ["Eu", "3b", 0, 0, 0.5], ["S", "6c", 0, 0, 0.2319]]}}, "notes_on_the_results": {"notes": ["The formation energy is relative to bcc Rb, distorted bcc Eu (antiferromagnetic in r²SCAN+rVV10) and orthorhombic S₈.", "The relaxed crystal is itself among the listed phases, one from the Materials Project, and the Materials Project or the COD lists a sample in its space group.", "Its Eu has a moment of about 6 μB, which marks it as trivalent, or nearly so. The real trivalent ion has no moment in its ground state, since its orbital moment, which is left out here, cancels its spin. r²SCAN+rVV10 also puts its one empty majority-spin 4f level at or just above the Fermi level, which closes any real gap or makes it far too narrow.", "The magnetic order is undecided, since the lowest states are too close to rank with confidence.", "It has no gap, as the valence and conduction bands overlap, by at least 0.36 eV. r²SCAN puts europium's filled 4f states too high, which often closes a gap, and then makes its magnetic order unreliable. In that functional the crystal's electrons nearly fill whole bands, so the real one may well be a semiconductor.", "r²SCAN+rVV10 can choose the wrong magnetic order in a metal."]}, "run_times": {"relaxation_and_ground_state": ["r²SCAN+rVV10 single point, 9 runs (spin-polarised): from 5 s (4 atoms, 196 k-points, light settings) to 14 s (4 atoms, 1,024 k-points, light settings) on 4 vCPUs (AMD EPYC), summing to 66 s.", "r²SCAN+rVV10 single point, 8 runs (spin-polarised): from 7 s (8 atoms, 100 k-points, light settings) to 21 s (16 atoms, 256 k-points, light settings) on 16 vCPUs (AMD EPYC), summing to 87 s.", "r²SCAN+rVV10 relaxation, 2 runs (4 atoms, spin-polarised): 8 s (392 k-points, 5 steps) and 13 s (2,048 k-points, 2 steps) on 16 vCPUs (AMD EPYC).", "r²SCAN+rVV10 single point with band energies, 2 runs (4 atoms, 2,048 k-points, spin-polarised): 12 s (bands at 8 k-points) and 14 s (bands at 213 k-points) on 16 vCPUs (AMD EPYC).", "Together these used 40 vCPU-minutes."]}}